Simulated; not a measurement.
{"formula": "Na4NiTeO6", "space_group": "P-1", "property": "relaxed structure and formation energy", "method": {"name": "r²SCAN+U (U = 2.4 eV on Ni)", "program": "dft", "known_error": "On oxides and halides with a U in our tests, it missed measured formation enthalpies by 0.03 eV per atom and volumes by 1% on average. Its competing phases and elements may have used any of our builds. Put on one zero, their energies agreed within 0.13 meV per atom in nine of ten, but about one magnetic run in fifty ended in another state."}, "notes": ["A learned potential took the relaxation's first steps, and DFT finished it. No distortion of lower symmetry was looked for, except any that an order of spins or orbitals brings, so the crystal may be unstable against one.", "The values with spin–orbit coupling rest on a further run, with no atom moved and the spins started along c. All the others leave it out.", "The hull is built from a list of measured and predicted phases of these elements, in the same method. Most of those were relaxed by a learned potential and then loosely by DFT, which in a few left the potential's cell as it was.", "The energies of the metals with a U, and of O₂, F₂ and Cl₂, each have a shift that is fitted to measured formation enthalpies.", "A label such as Na1 counts that element's sites, in the structure's order.", "The formation energy is relative to bcc Na, Ni's fitted energy, trigonal Te and O₂'s fitted energy.", "Our list of phases has no other structure of this formula, so none was compared.", "In our tests on oxides of divalent Mn or Ni, the gap in r²SCAN with a U was mostly too narrow, by up to 1.8 eV.", "r²SCAN+U can choose the wrong magnetic order, or give one to a crystal that really has none."], "caution": "Some of these results are doubtful; see the notes after them.", "values": {"formation_energy_eV_per_atom": -1.713, "energy_above_hull_meV_per_atom": 0, "band_gap_eV": 2.82, "gap_is_direct": false, "least_direct_gap_eV": 2.88, "density_g_per_cm3": 4.54, "volume_Å3_per_atom": 11.41, "magnetic_order": "ferromagnetic", "kind_of_order_is_decided_in_this_method": false, "net_moment_μB_per_formula_unit": 2.0, "formation_energy_with_spin_orbit_eV_per_atom": -1.707, "band_gap_with_spin_orbit_eV": 2.82, "dimensions_of_bonding": 3, "is_polar": false, "nearest_neighbours_Å": {"Te–O": 1.9, "Ni–O": 2.1, "Na–O": 2.24}, "neighbours": {"Na1": "6 O (2 at 2.24, 2 at 2.42 and 2 at 2.71 Å) [NaO₆ octahedron, uneven bonds, angles 73 to 107°]", "Na2 and Na3": "6 O at 2.26 to 2.49 Å [NaO₆ octahedron, uneven bonds, angles 73 to 105°]", "Na4": "6 O at 2.30 to 2.39 Å [NaO₆ octahedron, angles 72 to 105°]", "Na5": "6 O at 2.29 to 2.58 Å [NaO₆ octahedron, uneven bonds, angles 71 to 100°]", "Ni": "6 O at 2.10 to 2.14 Å [NiO₆ octahedron, angles 78 to 100°]", "Te": "6 O at 1.90 to 2.01 Å [TeO₆ octahedron, angles 84 to 93°]", "O1 and O6": "1 Te at 1.96 Å, 1 Ni at 2.10 to 2.11 Å and 4 Na at 2.26 to 2.48 Å", "O2 and O5": "1 Te at 1.99 to 2.01 Å, 2 Ni at 2.11 to 2.14 Å and 3 Na at 2.37 to 2.49 Å", "O3": "1 Te at 1.90 Å and 5 Na (4 at 2.29 to 2.32 and 1 at 2.71 Å)", "O4": "1 Te at 1.91 Å and 5 Na at 2.24 to 2.58 Å"}, "shortest_distances_of_other_pairs_Å": {"Na–Na": 2.97, "Ni–Ni": 3.12, "Na–Ni": 3.16}, "lowest_mixture_of_other_formulas": [{"formula": "Na4TeO5", "space_group": "P-1", "share_of_atoms": 0.833, "formation_energy_eV_per_atom": -1.773, "structure_is_from": "the Materials Project"}, {"formula": "NiO", "space_group": "Fm-3m", "share_of_atoms": 0.167, "formation_energy_eV_per_atom": -1.234, "structure_is_from": "the Materials Project"}], "energy_above_that_mixture_meV_per_atom": -30}, "measured": ["Measured at an unlisted temperature: a = 5.405 Å, b = 5.668 Å, c = 9.565 Å, α = 73.03°, β = 89.64° and γ = 80.44° (He et al., Dalton Transactions, 2017; COD 7042558). The relaxed volume is 0.8% smaller. In the measured cell, the relaxed fractional coordinates put every atom within 0.03 Å of its measured place.", "Measured: volume 11.50 Å³/atom (293 K, diffraction)."], "structure": {"cell": {"a": 5.4, "b": 5.638, "c": 9.531, "alpha": 73.18, "beta": 89.73, "gamma": 80.6}, "sites": [["Na", "1a", 0, 0, 0], ["Na", "1f", 0.5, 0, 0.5], ["Na", "2i", 0.0072, 0.9938, 0.6568], ["Na", "2i", 0.2479, 0.4964, 0.9198], ["Na", "2i", 0.4802, 0.9944, 0.8307], ["Ni", "2i", 0.2499, 0.4973, 0.5827], ["Te", "2i", 0.2519, 0.5064, 0.2559], ["O", "2i", 0.0826, 0.287, 0.7678], ["O", "2i", 0.1272, 0.3041, 0.4441], ["O", "2i", 0.152, 0.288, 0.156], ["O", "2i", 0.3546, 0.7255, 0.08], ["O", "2i", 0.3747, 0.699, 0.3786], ["O", "2i", 0.4129, 0.7003, 0.6995]], "relaxed_in": "r²SCAN+U (U = 2.4 eV on Ni)", "before_relaxation": {"source": "a measured one from the Crystallography Open Database", "space_group": "P-1", "cell": {"a": 5.405, "b": 5.668, "c": 9.565, "alpha": 73.03, "beta": 89.64, "gamma": 80.44}, "sites": [["Na", "1a", 0, 0, 0], ["Na", "1f", 0.5, 0, 0.5], ["Na", "2i", 0.007, 0.993, 0.657], ["Na", "2i", 0.2482, 0.4961, 0.9197], ["Na", "2i", 0.4806, 0.9934, 0.8307], ["Ni", "2i", 0.2497, 0.4971, 0.5826], ["Te", "2i", 0.2519, 0.5073, 0.2569], ["O", "2i", 0.0813, 0.2872, 0.7668], ["O", "2i", 0.1273, 0.3063, 0.4437], ["O", "2i", 0.1527, 0.2913, 0.1575], ["O", "2i", 0.3539, 0.7255, 0.0817], ["O", "2i", 0.3741, 0.6971, 0.3786], ["O", "2i", 0.4139, 0.6981, 0.6987]]}}, "notes_on_the_results": {"notes": ["Through its 6 O, each Na shares edges with 6 to 10 Na, 0 to 4 Ni and 2 to 3 Te, and corners with 2 to 6 Na (Na–O–Na 159 to 164°), 0 to 2 Ni and 0 to 2 Te. Through its 6 O, Ni shares edges with 7 Na, 2 Ni and 3 Te, and corners with 6 Na. Through its 6 O, Te shares edges with 9 Na and 3 Ni, and corners with 6 Na.", "The relaxed crystal is itself among the listed phases, and the Materials Project or the COD lists a sample in its space group.", "The magnetic order is undecided, since the lowest states are too close to rank with confidence.", "The gap depends on the order: in r²SCAN+U and on the same k-points, another state, with opposed spins and no net moment, has a gap that is 0.07 eV wider.", "Occupations of the d shells' natural orbitals, out of 1 for each spin, with U = 2.4 eV on Ni: Ni, majority 1.00 × 5 and minority 1.00 × 2, 0.99, 0.15 × 2.", "The band gap is indirect, from the zone-boundary point k = (0.5, 0.5, 0) to Γ. Both edges of the gap belong to the majority spin. The least direct gap within one spin lies at Γ. Here k is in the reciprocal axes of the conventional cell."]}, "run_times": {"relaxation_and_ground_state": ["The learned potential PET-OMat, first guess at the structure, which DFT may not use (24 atoms): 10 s on 4 vCPUs (Intel Xeon).", "r²SCAN+U single point, 23 runs (spin-polarised): from 7 s (24 atoms, 48 k-points, light settings) to 53 s (48 atoms, 84 k-points) on 16 vCPUs (AMD EPYC), summing to 6.5 min.", "r²SCAN+U single point (24 atoms, 40 k-points, light settings): 13 s on 4 vCPUs (AMD EPYC).", "r²SCAN+U relaxation (24 atoms, 32 k-points, spin-polarised, 6 steps): 22 s on 16 vCPUs (AMD EPYC).", "r²SCAN+U single point with band energies, 3 runs (24 atoms, spin-polarised): from 13 s (24 k-points, bands at 18 k-points) to 67 s (168 k-points, bands at 146 k-points) on 16 vCPUs (AMD EPYC), summing to 1.9 min.", "r²SCAN+U+SOC single point with band energies (24 atoms, 24 k-points, bands at 18 k-points): 2.8 min on 16 vCPUs (AMD EPYC).", "Together these used 3.1 vCPU-hours."]}}